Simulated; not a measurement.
{"film": "amorphous In–Ga–Zn oxide (In:Ga:Zn = 1:1:2)", "defect": "one added H", "series": "Added H atoms in amorphous In–Ga–Zn oxide (In:Ga:Zn = 1:1:2), from site to site", "method": "Plane-wave PAW DFT in our DFT code, at the one k-point (¼, ¼, ¼) and at the film's own fixed lattice. r²SCAN found the structures, with the middle of a smooth cutoff at 330 eV in the searches and then at 540 eV. HSE06, DD-PBE0 and HISS are single points at those structures, at 510 eV. DD-PBE0 has 1/ε∞ = 0.28 of exact exchange, by the film's calculated ε∞, and HISS is a double range-separated hybrid. An even number of electrons was relaxed without spin, and then tested for a lower magnetic state in r²SCAN, but in the hybrids only at saddles with a narrow gap. \"HSE06, relaxed\" is no single point, but has each structure converged again in HSE06. At each charge DFT relaxed starting structures about the site, and for a full shell that stayed there a learned potential proposed more. The lowest form at the site was taken, which needn't be the lowest in the cell. Where hops were searched, it then settled, step by step, into any lower minimum that it reaches with its electrons kept, either over less than 0.2 eV or, if that minimum is no hop away, by a way no higher than its lowest hop. Values are for the settled form unless they say otherwise. H was searched throughout one sphere, of radius 3.5 Å about an O, so its forms lie at different places. At +1 it's a hydroxyl. At −1 it was searched as H⁻ on metal, and separately as a hydroxyl beside two electrons that metals trap within 4.2 Å of the H, and a level takes the lower of those in each method unless it says otherwise. That second search mostly began by drawing two metals together as the O between them made way. It had no learned potential, hops or settling, so how fast its form arises is unknown, and charge 0 wasn't started from it. A hop moves an O or H by over 1.5 Å to another site, or changes what an H is bonded to. It keeps any trapped electrons at every minimum and saddle on its way, and in r²SCAN has a barrier back of at least 0.15 eV. Its barrier is r²SCAN's highest saddle over the start, with no zero-point energy or correction for images. Where it has several, those within 0.1 eV of that one were tested too, and some lower ones, as where its prefactor is large. Its rate adds the waiting time over any of them that lengthens the wait by a quarter or more in some method. An untested one may still be the slowest. A rate is along that one way, and counts no time in any minimum but the start. A hop's end may fall further. A single hop may be undone, so these aren't the activation energies of diffusion. Climbing-image nudged elastic bands (NEBs) ran towards the likeliest neighbouring minima. A saddle was sought at each hump, and any that converged was relaxed down both sides, until saddles, or NEBs with no hump, joined the two ends, or a few rounds had run. The lowest hops found are given, with each sort of end in turn. Rates are from harmonic transition-state theory with quantum modes and no thermal expansion, times Skodje and Truhlar's tunnelling factor for a parabolic barrier. A prefactor is one saddle's rate divided by exp(−barrier/kT), so it includes the zero-point energy, which the barrier leaves out. Every method's rate has r²SCAN's prefactor, in which any other mode within 15 cm⁻¹ of zero counts as 15. The modes are the whole cell's, at the lower cutoff. Structures and charges are r²SCAN's. In, Ga and Zn count as bonded to O within 2.65, 2.35 and 2.5 Å, and to H within 2.45, 2.2 and 2.25. A bond to O is broken or made if it passes that by 0.15 Å on both sides. Coordinates are in Å from the O, the vacant site, the H or the middle of two H.", "film's_making": "The film is modelled by 8 cubic, periodic and stoichiometric cells of 162 atoms, with no surface and no hydrogen of their own. A learned potential cooled each from a melt, at 30 K/ps from 1,900 to 700 K, at no pressure. Most compositions were cooled more slowly, but those like this one then tend to crystallise. r²SCAN relaxed the cells to zero pressure, though a cube keeps a shear stress of about 1 GPa, and aged them: it put a vacancy (neutral, and +2) or a proton at each O, or a hydride beside each metal atom, relaxed, undid that and relaxed again, and kept any form that was over 0.04 eV lower with no O–O or metal–metal bond. A wider search can still find lower ones. A sputtered or ALD film isn't made so, and its structure may differ.", "known_errors": "At 34 sites r²SCAN's search was repeated with twice the effort and another seed. Of their 50 lowest barriers, 37 stayed within 0.05 eV. The rest moved by a median of 24%, and three several-fold, mostly as the defect began in another form. At the full cutoff and with opposite finite differences, 12 hops' r²SCAN prefactors moved by 0.08 of a decade (root mean square; 20%), but the harmonic approximation itself wasn't tested. Converged again in cells eight times as large, in r²SCAN at the lower cutoff, 61 barriers moved by 0.10 eV (root mean square; 12% of their mean), and most where the defect rearranges the film widely. Nine more had saddles whose filled level lay over r²SCAN's conduction edge or within 0.3 eV of it, and at least four of those ionised. Even with their electrons kept at the defect, the nine fell by 25% on average (17% in HSE06 at those structures), and two by over 75%. At the same structures, 31 r²SCAN barriers differed in VASP by 0.05 eV (root mean square; 6%). Against the RPA at the same structures, 36 barriers of defects with H were on average 12% lower in r²SCAN, and 7 to 8% in HSE06 and DD-PBE0, while HISS's scattered by 12%. For 24 of bare vacancies, the root mean square difference was 5% in HSE06 and DD-PBE0, 10% in r²SCAN and 14% in HISS. ", "lab_check": "We found no measurement of single hops in a film, or of H⁻'s, so only H⁺'s long-range diffusion was tested. For H⁺ in crystalline In₂O₃, HSE06's diffusivity at 450 °C was 6 times the measured one, within our bar of 30 times, but its activation energy was 44% (0.21 eV) too high, which misses our bar of 25%. In amorphous InGaZnO₄, HSE06's diffusivity (a geometric mean of eight cells) was off from four measured ones by a factor of 12 (from the logarithms' root mean square), within the bar of 30, being about 12 times too low at 100 °C and 19 times too high at 400. Its activation energy was 54% (0.44 eV) over the slope through those four, which misses the bar of 25%, and the other methods' were 46 to 68% over. The search was widened after the first comparison, in which HSE06 had a factor of 14 and 61%. The four are from one study, by way of a later paper's figure, of films rich in H whose ratio we took to be 1:1:1, and don't lie on one line: deuterium's slope up to 200 °C is 0.89 eV, and H's from 300 °C is 1.29. In crystalline ZnO, where we set no bar as measured slopes disagree, HSE06's diffusivity at 300 °C was about 85 times two measured ones, which traps may lower. Models of films' anneals and transistors' drift that were built on like calculations have missed their tests against measurements.", "cell": {"atoms": "In18 Ga18 Zn36 O90", "side_Å": 12.91, "film's_density_g/cm³": 5.67}, "site": "cell 7, site 89, an O that was chosen at random, apart from its cell's others", "charges": [{"charge": "+1", "start": {"hydrogen_is": "a hydroxyl", "hydrogen": [{"nearest_O_Å": 0.982, "next_O_Å": 1.79, "between_those_O_Å": 2.67, "nearest_O's_metals": "Zn at 1.97 Å (4 O), Zn at 2.00 Å (4 O), Zn at 2.38 Å (4 O)", "Bader_charge_e": 0.62}]}, "search": "16 relaxations at neighbouring places, 32 NEBs and 40 saddles", "hops": [{"hop": "the proton moves to another O", "saddles_on_the_way": 1, "H_moves_Å": [2.45], "film's_change": {"furthest_move": "Zn by 0.72 Å", "move_over_0.5_Å": "1 Zn and 1 O", "bonds_broken": "1 Zn–O", "bonds_made": "1 In–O and 1 Zn–O"}, "saddle": {"its_unstable_mode_moves_most": "H", "hydrogen": [{"nearest_O_Å": 1.174, "next_O_Å": 1.28, "between_those_O_Å": 2.37, "nearest_O's_metals": "Zn at 1.91 Å (4 O), Zn at 1.96 Å (4 O), Zn at 1.98 Å (4 O)", "Bader_charge_e": 0.62}], "atoms_within_3.5_Å_of_the_moving_H_xyz": "H 0.00 0.00 0.00; O 0.59 -0.64 -0.79; O -0.01 0.77 1.02; Zn 1.78 0.87 -0.40; Zn -0.74 -0.49 2.20; Zn 1.17 -2.14 0.37; O -0.62 -2.25 1.34; Zn 0.10 -1.77 -2.26; O -2.81 -0.63 -0.27; Zn 0.25 2.66 1.49; O 2.29 1.94 1.14; Zn -2.15 -2.43 0.14; O -1.42 1.41 -2.70; In -2.64 -0.12 -2.23", "imaginary_wavenumber_cm⁻¹": 938}, "end": {"hydrogen_is": "a hydroxyl", "hydrogen": [{"nearest_O_Å": 0.972, "next_O_Å": 2.31, "between_those_O_Å": 3.21, "nearest_O's_metals": "Zn at 1.93 Å (4 O), Zn at 2.03 Å (4 O), Zn at 2.08 Å (4 O)", "Bader_charge_e": 0.59}]}, "end_over_the_start_eV": {"r²SCAN": 0.09, "HSE06": 0.09, "DD-PBE0": 0.07, "HISS": 0.03, "HSE06, relaxed": 0.09}, "barrier_eV": {"r²SCAN": 0.57, "HSE06": 0.56, "DD-PBE0": 0.56, "HISS": 0.57, "HSE06, relaxed": 0.56}, "barrier's_range_across_methods": {"eV": 0.01, "percent_of_their_mean": 2}, "zero-point_change_eV": -0.09, "rates": {"100 °C": {"prefactor_THz": 220.0, "log10_of_the_rate_per_second": {"r²SCAN": 6.7, "HSE06": 6.8, "DD-PBE0": 6.7, "HISS": 6.6, "HSE06, relaxed": 6.7}, "range_in_decades": 0.1, "H's_rate_over_D's": 4.6}, "250 °C": {"prefactor_THz": 69.0, "log10_of_the_rate_per_second": {"r²SCAN": 8.4, "HSE06": 8.4, "DD-PBE0": 8.4, "HISS": 8.3, "HSE06, relaxed": 8.4}, "range_in_decades": 0.1, "H's_rate_over_D's": 2.9}, "400 °C": {"prefactor_THz": 39.0, "log10_of_the_rate_per_second": {"r²SCAN": 9.3, "HSE06": 9.4, "DD-PBE0": 9.4, "HISS": 9.3, "HSE06, relaxed": 9.4}, "range_in_decades": 0.1, "H's_rate_over_D's": 2.3}}}, {"hop": "the proton moves to another O", "saddles_on_the_way": 4, "at_the_highest": "a rearrangement on the way", "H_moves_Å": [4.41], "film's_change": {"furthest_move": "Zn by 0.82 Å", "move_over_0.5_Å": "1 Zn and 2 O", "bonds_broken": "3 Zn–O", "bonds_made": "1 In–O and 2 Zn–O"}, "saddle": {"its_unstable_mode_moves_most": "Zn", "hydrogen": [{"nearest_O_Å": 1.062, "next_O_Å": 1.37, "between_those_O_Å": 2.41, "nearest_O's_metals": "Zn at 1.97 Å (4 O), Zn at 1.99 Å (4 O), Zn at 2.06 Å (3 O)", "Bader_charge_e": 0.62}], "atoms_within_3.5_Å_of_the_moving_H_xyz": "H 0.00 0.00 0.00; O -1.01 -0.22 -0.23; O 1.35 0.25 -0.03; Zn -0.14 -0.62 -2.05; Zn -1.39 1.57 0.49; In 1.77 -1.23 1.35; Zn -1.92 -1.72 0.71; O -0.65 1.43 2.38; Ga 2.47 1.58 0.50; O -0.83 3.05 -0.65; O -0.68 -2.38 -2.08; O 1.45 -0.18 -2.97; O 0.50 -1.60 2.92", "imaginary_wavenumber_cm⁻¹": 57}, "end": {"hydrogen_is": "a hydroxyl", "hydrogen": [{"nearest_O_Å": 0.987, "next_O_Å": 1.73, "between_those_O_Å": 2.64, "nearest_O's_metals": "Ga at 1.83 Å (4 O), In at 2.22 Å (5 O)", "Bader_charge_e": 0.63}]}, "end_over_the_start_eV": {"r²SCAN": 0.06, "HSE06": 0.07, "DD-PBE0": 0.06, "HISS": 0.05, "HSE06, relaxed": 0.07}, "barrier_eV": {"r²SCAN": 0.75, "HSE06": 0.71, "DD-PBE0": 0.73, "HISS": 0.77, "HSE06, relaxed": 0.71}, "barrier's_range_across_methods": {"eV": 0.06, "percent_of_their_mean": 8}, "zero-point_change_eV": -0.04, "other_saddles_that_slow_it": [{"over_r²SCAN's_highest_eV": {"r²SCAN": -0.06, "HSE06": 0.02, "DD-PBE0": 0.02, "HISS": 0.02}, "imaginary_wavenumber_cm⁻¹": 66, "zero-point_change_eV": -0.03, "prefactor_THz": {"100 °C": 9.4, "250 °C": 8.5, "400 °C": 8.3}}], "rates": {"100 °C": {"prefactor_THz": 5.0, "log10_of_the_rate_per_second": {"r²SCAN": 2.6, "HSE06": 2.8, "DD-PBE0": 2.6, "HISS": 2.0, "HSE06, relaxed": 2.8}, "range_in_decades": 0.8, "H's_rate_over_D's": 1.5}, "250 °C": {"prefactor_THz": 3.4, "log10_of_the_rate_per_second": {"r²SCAN": 5.3, "HSE06": 5.5, "DD-PBE0": 5.3, "HISS": 4.9, "HSE06, relaxed": 5.5}, "range_in_decades": 0.6, "H's_rate_over_D's": 1.4}, "400 °C": {"prefactor_THz": 2.6, "log10_of_the_rate_per_second": {"r²SCAN": 6.8, "HSE06": 6.9, "DD-PBE0": 6.8, "HISS": 6.5, "HSE06, relaxed": 6.9}, "range_in_decades": 0.4, "H's_rate_over_D's": 1.3}}, "notes": ["Its rates, and H's over D's (in r²SCAN), count the other saddle given too, while the barrier and the prefactor beside them are those of r²SCAN's highest alone. A height over it is from single points at both saddles, as the search left them, with spin tested only at a narrow gap. Relaxed HSE06 takes HSE06's."]}, {"hop": "the proton moves to another O", "saddles_on_the_way": 2, "H_moves_Å": [2.04], "film's_change": {"furthest_move": "O by 0.94 Å", "move_over_0.5_Å": "2 O and 3 Zn", "bonds_broken": "1 In–O and 2 Zn–O", "bonds_made": "1 In–O, 1 Ga–O and 2 Zn–O"}, "saddle": {"its_unstable_mode_moves_most": "H", "hydrogen": [{"nearest_O_Å": 1.166, "next_O_Å": 1.31, "between_those_O_Å": 2.44, "nearest_O's_metals": "Ga at 1.89 Å (4 O), In at 2.25 Å (6 O), In at 2.30 Å (5 O)", "Bader_charge_e": 0.61}], "atoms_within_3.5_Å_of_the_moving_H_xyz": "H 0.00 0.00 0.00; O -0.27 0.82 -0.78; O -0.13 -0.77 1.06; Ga -2.08 0.72 -0.24; Ga -0.72 0.55 2.31; Ga -1.30 -2.11 0.52; O -2.52 -1.07 -0.47; In 0.75 2.71 -0.10; O 0.35 1.99 1.96; O -2.38 0.92 1.58; Zn 2.92 0.26 1.18; In 0.22 0.90 -3.03; O -0.40 -3.15 -0.65; O 2.68 1.92 0.17; O 0.94 -1.12 -3.09; O 2.80 -1.76 0.95", "imaginary_wavenumber_cm⁻¹": 789}, "end": {"hydrogen_is": "a hydroxyl", "hydrogen": [{"nearest_O_Å": 0.973, "next_O_Å": 2.27, "between_those_O_Å": 3.05, "nearest_O's_metals": "Ga at 1.95 Å (5 O), In at 2.25 Å (6 O), In at 2.36 Å (5 O)", "Bader_charge_e": 0.6}]}, "end_over_the_start_eV": {"r²SCAN": 0.5, "HSE06": 0.52, "DD-PBE0": 0.52, "HISS": 0.53, "HSE06, relaxed": 0.52}, "barrier_eV": {"r²SCAN": 0.92, "HSE06": 0.92, "DD-PBE0": 0.93, "HISS": 0.92, "HSE06, relaxed": 0.93}, "barrier's_range_across_methods": {"eV": 0.01, "percent_of_their_mean": 1}, "zero-point_change_eV": -0.09, "other_saddles_that_slow_it": [{"over_r²SCAN's_highest_eV": {"r²SCAN": -0.11, "HSE06": -0.1, "DD-PBE0": -0.11, "HISS": -0.15}, "imaginary_wavenumber_cm⁻¹": 69, "zero-point_change_eV": 0.0, "prefactor_THz": {"100 °C": 23.0, "250 °C": 27.0, "400 °C": 29.0}}], "rates": {"100 °C": {"prefactor_THz": 950.0, "log10_of_the_rate_per_second": {"r²SCAN": 2.2, "HSE06": 2.0, "DD-PBE0": 2.1, "HISS": 2.4, "HSE06, relaxed": 2.0}, "range_in_decades": 0.3, "H's_rate_over_D's": 1.8}, "250 °C": {"prefactor_THz": 410.0, "log10_of_the_rate_per_second": {"r²SCAN": 5.4, "HSE06": 5.3, "DD-PBE0": 5.3, "HISS": 5.5, "HSE06, relaxed": 5.3}, "range_in_decades": 0.3, "H's_rate_over_D's": 1.5}, "400 °C": {"prefactor_THz": 260.0, "log10_of_the_rate_per_second": {"r²SCAN": 7.1, "HSE06": 7.1, "DD-PBE0": 7.1, "HISS": 7.3, "HSE06, relaxed": 7.1}, "range_in_decades": 0.2, "H's_rate_over_D's": 1.4}}, "notes": ["Its rates, and H's over D's (in r²SCAN), count the other saddle given too, while the barrier and the prefactor beside them are those of r²SCAN's highest alone. A height over it is from single points at both saddles, as the search left them, with spin tested only at a narrow gap. Relaxed HSE06 takes HSE06's."]}]}, {"charge": "−1", "start": {"hydrogen_is": "H on metal", "hydrogen": [{"nearest_O_Å": 2.576, "its_metals": "Zn at 1.68 Å (3 O), Zn at 1.81 Å (3 O)", "Bader_charge_e": -0.43}]}, "search": "22 relaxations at neighbouring places, 17 NEBs and 17 saddles", "ionising": "It can give electrons to the conduction band, as it becomes a hydroxyl. In r²SCAN the lowest such way found has its top 1.11 eV over the start. That is only an upper bound, and has no rate, since the band lies well over its true edge at this k-point. That way is lower than any hop that was found at this charge, so in r²SCAN it would probably ionise first.", "hops": [{"hop": "H moves among the metals", "saddles_on_the_way": 2, "H_moves_Å": [3.97], "film's_change": {"furthest_move": "O by 1.15 Å", "move_over_0.5_Å": "3 O, 1 In and 3 Zn", "bonds_broken": "1 In–O and 2 Zn–O", "bonds_made": "1 In–O, 1 Ga–O and 2 Zn–O"}, "saddle": {"its_unstable_mode_moves_most": "H", "hydrogen": [{"nearest_O_Å": 2.339, "its_metals": "In at 1.77 Å (4 O)", "Bader_charge_e": -0.37}], "atoms_within_3.5_Å_of_the_moving_H_xyz": "H 0.00 0.00 0.00; In 0.45 -1.42 -0.96; O -0.76 2.20 -0.18; O -0.46 -2.28 0.85; O 1.00 0.06 -2.32; Ga -1.75 -1.12 1.45; O -0.69 -0.14 2.61; O -2.80 -0.04 0.38; In -0.01 1.89 -2.15; Ga -2.35 1.78 0.56; O 2.44 -0.83 1.86; Zn 1.03 -2.05 2.35; O 2.45 -2.26 -0.49; Zn 2.46 1.16 2.06; Zn -3.15 -0.15 -1.48; O -2.08 1.08 -2.58", "imaginary_wavenumber_cm⁻¹": 178}, "end": {"hydrogen_is": "H on metal", "hydrogen": [{"nearest_O_Å": 2.404, "its_metals": "Zn at 1.75 Å (3 O), In at 1.81 Å (4 O)", "Bader_charge_e": -0.44}]}, "end_over_the_start_eV": {"r²SCAN": 0.49, "HSE06": 0.5, "DD-PBE0": 0.52, "HISS": 0.63, "HSE06, relaxed": 0.49}, "barrier_eV": {"r²SCAN": 1.14, "HSE06": 1.13, "DD-PBE0": 1.14, "HISS": 1.22, "HSE06, relaxed": 1.13}, "barrier's_range_across_methods": {"eV": 0.1, "percent_of_their_mean": 8}, "zero-point_change_eV": -0.01, "rates": {"100 °C": {"prefactor_THz": 0.41, "log10_of_the_rate_per_second": {"r²SCAN": -3.7, "HSE06": -3.6, "DD-PBE0": -3.7, "HISS": -4.9, "HSE06, relaxed": -3.7}, "range_in_decades": 1.3, "H's_rate_over_D's": 1.2}, "250 °C": {"prefactor_THz": 0.39, "log10_of_the_rate_per_second": {"r²SCAN": 0.6, "HSE06": 0.7, "DD-PBE0": 0.6, "HISS": -0.2, "HSE06, relaxed": 0.7}, "range_in_decades": 0.9, "H's_rate_over_D's": 1.2}, "400 °C": {"prefactor_THz": 0.39, "log10_of_the_rate_per_second": {"r²SCAN": 3.1, "HSE06": 3.1, "DD-PBE0": 3.1, "HISS": 2.4, "HSE06, relaxed": 3.1}, "range_in_decades": 0.7, "H's_rate_over_D's": 1.2}}}, {"hop": "H moves among the metals", "saddles_on_the_way": 2, "H_moves_Å": [2.9], "film's_change": {"furthest_move": "O by 1.37 Å", "move_over_0.5_Å": "1 O, 1 In and 3 Zn", "bonds_broken": "3 In–O", "bonds_made": "1 In–O and 1 Zn–O"}, "saddle": {"its_unstable_mode_moves_most": "H", "hydrogen": [{"nearest_O_Å": 2.363, "its_metals": "Zn at 1.62 Å (3 O), Zn at 2.06 Å (4 O)", "Bader_charge_e": -0.4}], "atoms_within_3.5_Å_of_the_moving_H_xyz": "H 0.00 0.00 0.00; Zn 0.88 -0.57 -1.23; Zn 0.13 1.99 -0.53; O -0.77 1.01 1.99; Zn 0.44 -2.46 0.81; O 1.11 1.25 -2.13; O 1.90 -1.95 -0.34; O -1.98 1.84 -0.75; Zn -0.52 -0.67 2.86; O 1.40 -1.27 2.41; O 0.04 -1.17 -2.91; O 1.38 2.83 0.97; In -3.10 0.06 -1.38; O -2.41 -1.96 -1.45", "imaginary_wavenumber_cm⁻¹": 182}, "end": {"hydrogen_is": "H on metal", "hydrogen": [{"nearest_O_Å": 2.59, "its_metals": "In at 1.82 Å (4 O), Zn at 1.87 Å (4 O)", "Bader_charge_e": -0.41}]}, "end_over_the_start_eV": {"r²SCAN": 0.48, "HSE06": 0.56, "DD-PBE0": 0.57, "HISS": 0.58, "HSE06, relaxed": 0.56}, "barrier_eV": {"r²SCAN": 1.14, "HSE06": 1.23, "DD-PBE0": 1.25, "HISS": 1.3, "HSE06, relaxed": 1.23}, "barrier's_range_across_methods": {"eV": 0.15, "percent_of_their_mean": 13}, "zero-point_change_eV": -0.05, "rates": {"100 °C": {"prefactor_THz": 58.0, "log10_of_the_rate_per_second": {"r²SCAN": -1.6, "HSE06": -2.8, "DD-PBE0": -3.1, "HISS": -3.7, "HSE06, relaxed": -2.8}, "range_in_decades": 2.1, "H's_rate_over_D's": 1.3}, "250 °C": {"prefactor_THz": 50.0, "log10_of_the_rate_per_second": {"r²SCAN": 2.7, "HSE06": 1.9, "DD-PBE0": 1.7, "HISS": 1.2, "HSE06, relaxed": 1.9}, "range_in_decades": 1.5, "H's_rate_over_D's": 1.2}, "400 °C": {"prefactor_THz": 47.0, "log10_of_the_rate_per_second": {"r²SCAN": 5.1, "HSE06": 4.5, "DD-PBE0": 4.3, "HISS": 4.0, "HSE06, relaxed": 4.5}, "range_in_decades": 1.2, "H's_rate_over_D's": 1.2}}}]}], "note_on_the_runs": "A run of rough relaxations has up to four, with the time of all and the steps of the longest.", "run_times": ["rough r²SCAN relaxations of a search, in our DFT code, 10 runs (163 atoms): 99 to 563 s each on 8 vCPUs (AMD EPYC).", "rough r²SCAN bands, with their saddles and descents, in our DFT code, 49 runs (163 atoms): 106 to 2,081 s each on 8 vCPUs (AMD EPYC).", "r²SCAN saddle search and single point, in our DFT code, 6 runs (163 atoms): 193 to 393 s each on 8 vCPUs (AMD EPYC).", "single points in HSE06, DD-PBE0, HISS, with the search for lower states, in our DFT code, 10 runs (163 atoms): 36 to 56 s each on one H200.", "HSE06 saddle search and single point, in our DFT code, 5 runs (163 atoms): 26 to 31 s each on one H200.", "r²SCAN relaxation and single point, in our DFT code, 5 runs (163 atoms): 180 to 222 s each on 8 vCPUs (AMD EPYC).", "HSE06 relaxation and single point, in our DFT code, 5 runs (163 atoms): 21 to 32 s each on one H200.", "the whole cell's rough r²SCAN force constants, by finite differences, in our DFT code, 7 runs (163 atoms): 159 to 208 s each on one H200.", "the whole cell's rough r²SCAN force constants, by finite differences, in our DFT code, 3 runs (163 atoms): 185 to 202 s each on one H100.", "single points in r²SCAN, HSE06, DD-PBE0, HISS, with the search for lower states, in our DFT code, 5 runs (163 atoms): 44 to 55 s each on one H100."]}